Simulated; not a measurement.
{"formula": "Ba8Mn8O23", "space_group": "Amm2", "property": "orbital make-up of the electronic states", "method": {"name": "r²SCAN+U (U = 1.7 eV on Mn), with Löwdin's projections of the states", "program": "our DFT code", "known_error": "In our tests on eleven compounds of Cr to Ni, VASP's U, which acts on other orbitals than our DFT code's, gave the d states 1 to 9 points more of the valence edge, in one made the lowest empty state another band's, and moved the d states' centre up by up to 0.4 eV and the anion's p down by up to 0.6 in the five where those were compared, while another choice of orbitals often changes a share by 10 to 60% of itself."}, "notes": ["Our DFT code projects the states on free atoms' orbitals, made orthogonal by Löwdin's method, and our own script averages over energy, so counts and shares are approximate.", "A shell's centre is the mean energy of the middle 80% of its filled states, over all its element's atoms, and its marks are the means around their 10% and 90% points. Its count includes its share of the bonds, so a formally empty shell has one too.", "What a shell has below the lowest energy that is counted, as in the 2s bands of N, O and F, is left out, so its count can be short.", "Energies are from the valence-band top, and states are counted down to −12 eV, or −17 for Ba 5p. A shell may have gaps between its marks, so its centre is a mean and needn't be a level. Weight in a distant band can pull a mark far out, and the centre too.", "The U lowers the filled states of the shell that it acts on and raises the empty ones, so these figures depend on its size.", "The shares of the highest filled and the lowest empty state are means over any states that are degenerate with them. Those within 0.3 eV can differ, since a flatter band nearby can outweigh that state.", "The rest of the states lies in shells that aren't named, such as most elements' outer s, or in no orbital, as between the atoms. Most metals' empty p shells aren't projected on, so their neighbours' counts and shares take in part of that weight.", "The empty d shell of Ba is projected on for the shares, and not for the counts.", "The d shell of Ba is wide enough to take in part of the neighbours' states, so its weight in the filled states can be too high.", "These states are calculated without spin–orbit coupling, which would split Ba 5p.", "The remaining notes are on the crystal's structure and ground state.", "In our tests on oxides, the gap in r²SCAN with a U missed measured ones by 0.5 eV on average, and was about as often too wide as too narrow.", "r²SCAN+U can choose the wrong magnetic order, or give one to a crystal that really has none."], "caution": "The crystal's structure or ground state is in some doubt; see the notes after the results.", "structure": {"cell": {"a": 18.991, "b": 5.679, "c": 9.926}, "sites": [["Ba", "2a", 0, 0, 0], ["Ba", "2b", 0.5, 0, 0.3266], ["Ba", "4c", 0.1242, 0, 0.6662], ["Ba", "4c", 0.246, 0, -0.0015], ["Ba", "4c", 0.3638, 0, 0.6576], ["Mn", "4c", 0.064, 0, 0.3332], ["Mn", "4c", 0.1925, 0, 0.3342], ["Mn", "4c", 0.3237, 0, 0.3291], ["Mn", "4c", 0.4289, 0, -0.0033], ["O", "2a", 0, 0, 0.4815], ["O", "4c", 0.1273, 0, 0.1858], ["O", "4c", 0.255, 0, 0.4811], ["O", "4c", 0.3739, 0, 0.1692], ["O", "4d", 0, 0.2239, 0.2591], ["O", "4e", 0.5, 0.2177, 0.0497], ["O", "8f", 0.1272, 0.2238, 0.4075], ["O", "8f", 0.255, 0.2211, 0.2598], ["O", "8f", 0.3782, 0.249, 0.905]], "relaxed_in": "r²SCAN+U (U = 1.7 eV on Mn)", "starting_structure": "a calculated one from the Materials Project"}, "values": {"filled_shells": {"Ba 5p": {"electrons_per_atom": 5.9, "centre_eV": -10.95, "lower_mark_eV": -11.3, "upper_mark_eV": -9.9}, "Mn 3d": {"electrons_per_atom": 4.9, "centre_eV": -3.75, "lower_mark_eV": -5.5, "upper_mark_eV": -1.0}, "O 2p": {"electrons_per_atom": 5.1, "centre_eV": -2.51, "lower_mark_eV": -4.9, "upper_mark_eV": -0.7}}, "shares_within_0.3_eV_of_the_valence_band_top_percent": {"O 2p": 61, "Mn 3d": 32, "Ba 5d": 2, "the rest": 5}, "shares_within_0.3_eV_of_the_conduction_band_bottom_percent": {"Mn 3d": 58, "O 2p": 32, "Ba 5d": 4, "the rest": 6}, "shares_of_the_highest_filled_state_percent": {"O 2p": 62, "Mn 3d": 31, "Ba 5d": 2, "the rest": 5}, "shares_of_the_lowest_empty_state_percent": {"Mn 3d": 59, "O 2p": 32, "Ba 5d": 4, "the rest": 6}}, "ground_state": {"method": "r²SCAN+U", "program": "our DFT code", "energy_above_hull_meV_per_atom": 0, "magnetic_order": "antiferromagnetic"}, "notes_on_the_results": {"notes": ["The highest energy at which Ba 5p holds most of the states is −10.44 eV, and the next band begins 4.05 eV above that.", "The remaining notes are on the crystal's structure and ground state.", "The electrons with a U may settle in several states, and this is the lowest that a search found in this cell."]}, "run_times": {"this_property": ["Our DFT code, r²SCAN+U single point with density of states, 2 runs (78 atoms, 45 k-points, 180-point k-mesh for the density of states, spin-polarised): 41 to 50 min each on 16 vCPUs (Intel Xeon).", "Of these, the runs added for the analysis of the shells (methods run: r²SCAN+U) used 13 vCPU-hours.", "Of these, the runs added for the analysis of the band edges (methods run: r²SCAN+U) used 11 vCPU-hours.", "A calculation may also rest on runs that weren't added for it."]}}